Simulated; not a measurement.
{"title": "Diffusion of O through Ni₃Si, as an interstitial", "series": ["Light impurities in Ni₃Si, between the sites", "O in silicides, between the sites"], "method": "Plane-wave PAW DFT in VASP 6.6.1, in a neutral periodic cell of the ideal crystal, of fixed size, with no spin–orbit coupling. The supercells have no spin, though PBEsol tested the guest's main structures for a moment. The learned potentials PET-MAD-S 1.6 and PET-OMAD-S 1.0 proposed structures and shaped the optimiser's steps, and give none of the values. r²SCAN relaxed them with quicker settings: a coarse 2×2×2 k-mesh, a smearing of 0.2 eV, a cutoff of 400 eV, and softer PAW datasets, some with fewer semicore shells. Those also gave the guest's force constants, by central differences with the host held still. Its final energies are single points at 500 eV, with the recommended or harder datasets, on a 6×6×6 mesh in the coarse mesh's density (Harris's energy), extrapolated from a smearing of 0.1 eV to none. For those each structure was given any symmetry that it had within 0.1 Å, and stretched to those datasets' lattice, which was relaxed at 800 eV. r²SCAN+rVV10, PBEsol and RPBE gave single points at those structures on the coarse mesh, stretched to each one's own lattice (for r²SCAN+rVV10 only to first order, by the pressure), and take r²SCAN's correction for the mesh and its force constants. Each relaxed its own gases and elements.", "search": "Between them the potentials found 11 forms and tried 121 paths. r²SCAN's runs on those that could matter numbered 8 for single points, 1 for relaxations and 1 for searches for saddles. Each new saddle that converged was followed down to its ends. Twenty random cases were searched again, harder and from another seed but with the same potentials. They gave no path that was over 0.02 eV (1%) lower. The guest may push out a host atom that stays near, but the crystal has no other defect. In a real film, grain boundaries are often much faster than the lattice.", "definitions": "A migration barrier is the highest saddle of the lowest path found on which the guest can travel without end in those directions, over its lowest form. Directions are on the conventional cell's three axes. The diffusivity is a lone interstitial's, from harmonic transition-state theory for each hop found, summed over the crystal's network of them. It counts only the guest's own vibrations, and leaves out the host's, tunnelling, recrossing, expansion, melting and changes of phase. The theory fails where a barrier is under a few kT, and an error of 0.1 eV is 0.75 decades at 400 °C. The activation energy and D₀ are those of the tangent to ln D against 1/kT. The permeability is the interstitials' steady flux times a film's thickness, with 1 bar of each named gas on one side and no guest on the other. It assumes a dilute solution, surfaces in equilibrium with the gases, and that no compound of the guest forms, so under a reactive gas it's only a coefficient, to be scaled down to the guest's real activity. A relaxation volume is the defect's swelling of the crystal at a fixed shape: the rise in the cell's pressure times its volume, over the bulk modulus for an even scaling of the perfect crystal. A free crystal's can differ much where the crystal is anisotropic or its atoms shift under pressure, and a small one even in sign. The strain energy is roughly what the even swelling would release, and hasn't been taken off.", "known_errors": "The main method was set against measurements of B, C, N or O in compounds: 1 of its activation energies was off by 8% (0.17 eV too high). That had too few cases for a verdict. Any other quantity here is unchecked. In tests, a still finer mesh moved barriers by up to 0.04 eV (3%) in eight cases, harder datasets at 600 eV by up to 0.01 eV (1%) in six, and a self-consistent density by as much in five. The fine mesh's own correction can be 0.2 eV (about 10%), so the path that the coarse one chose may not be quite the lowest. The cell's size wasn't tested. Relaxation volumes come from the coarse mesh, and were up to 12% off for five interstitials, and probably about 20% for copper's vacancy, though one doubtful test gave 50%. A hop that seemed to lie well under the highest had only one single point, which can miss its top.", "host": {"name": "Ni₃Si", "structure": "Cu₃Au type", "space_group": "Pm-3m (221)", "r²SCAN lattice constants, Å": [3.466, 3.466, 3.466], "r²SCAN bulk modulus, under a uniform stretch with no relaxation, GPa": 239, "supercell": "108 sites, about 10 Å or more from their images", "formation energy, eV per atom": {"r²SCAN": -0.44, "r²SCAN+rVV10": -0.46, "PBEsol": -0.53, "RPBE": -0.43}, "r²SCAN mean Bader charges, e": {"Ni": -0.16, "Si": 0.47}}, "values": {"migration barrier in all three dimensions, eV": {"static": {"r²SCAN": 0.95, "r²SCAN+rVV10": 0.94, "PBEsol": 0.69, "RPBE": 0.73}, "with zero-point energies": {"r²SCAN": 0.88, "r²SCAN+rVV10": 0.87, "PBEsol": 0.62, "RPBE": 0.67}}, "agreement": "r²SCAN, r²SCAN+rVV10, PBEsol and RPBE put the lowest static barrier from 0.69 to 0.95 eV, a spread of 27% of r²SCAN's value.", "diffusivity": {"log₁₀ D, with D in m²/s": {"100 °C": {"r²SCAN": -18.8, "r²SCAN+rVV10": -18.6, "PBEsol": -15.2, "RPBE": -15.8}, "400 °C": {"r²SCAN": -13.2, "r²SCAN+rVV10": -13.1, "PBEsol": -11.2, "RPBE": -11.6}, "800 °C": {"r²SCAN": -10.6, "r²SCAN+rVV10": -10.5, "PBEsol": -9.4, "RPBE": -9.6}}, "activation energy at 400 °C, eV": {"r²SCAN": 0.93, "r²SCAN+rVV10": 0.92, "PBEsol": 0.67, "RPBE": 0.71}, "log₁₀ D₀ at 400 °C, with D₀ in m²/s": {"r²SCAN": -6.2, "r²SCAN+rVV10": -6.2, "PBEsol": -6.2, "RPBE": -6.2}}, "log₁₀ of the permeability, in atoms m⁻¹ s⁻¹": {"under O₂": {"100 °C": {"r²SCAN": -8.4, "r²SCAN+rVV10": -7.5, "PBEsol": -5.9, "RPBE": -9.2}, "400 °C": {"r²SCAN": 3.3, "r²SCAN+rVV10": 3.9, "PBEsol": 4.7, "RPBE": 2.9}, "800 °C": {"r²SCAN": 8.9, "r²SCAN+rVV10": 9.2, "PBEsol": 9.8, "RPBE": 8.6}}, "under H₂O and H₂": {"100 °C": {"r²SCAN": -36.7, "r²SCAN+rVV10": -35.8, "PBEsol": -36.3, "RPBE": -36.0}, "400 °C": {"r²SCAN": -11.2, "r²SCAN+rVV10": -10.7, "PBEsol": -10.9, "RPBE": -10.8}, "800 °C": {"r²SCAN": 0.8, "r²SCAN+rVV10": 1.1, "PBEsol": 1.0, "RPBE": 1.1}}}}, "the lowest form, in r²SCAN": {"form": "The guest lies 1.37 Å from the nearest site, which is one of Si.", "guest's nearest atoms' distances, Å": {"Si": [1.65], "Ni": [1.82, 1.82, 1.82]}, "guest's Bader charge, e": -1.3, "guest's Bader volume, Å³": 8.0, "quanta of the guest's vibrations, meV": [71, 71, 85], "relaxation volume, Å³": 11.9, "strain energy of the fixed cell, eV": 0.09, "atoms around the guest (x y z from it, Å)": "Si -0.95 -0.95 0.95; Ni 1.12 -0.91 -1.12; Ni -0.91 1.12 -1.12; Ni 1.12 1.12 0.91; Ni -2.54 -0.78 -0.97; Ni -0.78 -2.54 -0.97; Ni -2.54 0.97 0.78; Ni 0.97 -2.54 0.78; Ni 0.97 -0.78 2.54; Ni -0.78 0.97 2.54; Si -0.82 -0.82 -2.72; Si 2.72 -0.82 0.82; Si -0.82 2.72 0.82; Ni 0.95 0.95 -2.70; Ni 2.70 0.95 -0.95; Ni 0.95 2.70 -0.95"}, "the highest saddle for travel in all three dimensions, in r²SCAN": {"on a hop in which": "the guest moves 1.21 Å", "form": "The guest lies 1.73 Å from the nearest site, which is one of Ni.", "guest's nearest atoms' distances, Å": {"Ni": [1.94, 1.94, 1.94, 1.94], "Si": [1.94, 1.94]}, "guest's Bader charge, e": -1.39, "guest's Bader volume, Å³": 8.2, "quanta of the guest's vibrations across the path, meV": [47, 47], "relaxation volume, Å³": 10.5, "strain energy of the fixed cell, eV": 0.07, "atoms around the guest (x y z from it, Å)": "Ni 0.00 0.00 -1.94; Ni 1.94 0.00 0.00; Ni -1.94 0.00 0.00; Ni 0.00 0.00 1.94; Si 0.00 -1.94 0.00; Si 0.00 1.94 0.00; Ni 1.73 -1.74 -1.73; Ni -1.73 -1.74 -1.73; Ni 1.73 1.74 -1.73; Ni -1.73 1.74 -1.73; Ni 1.73 -1.74 1.73; Ni -1.73 -1.74 1.73; Ni 1.73 1.74 1.73; Ni -1.73 1.74 1.73"}, "path": {"about": "These hops can be repeated without end, with any steps between forms that differ by under 0.35 Å, which are taken to have no barrier and aren't listed. Energies here are r²SCAN's with the quicker settings, which can be 0.1 eV or more off, over form A, which is the lowest. A form with no energy wasn't fully relaxed in DFT, and its shape may be a learned potential's.", "forms": {"A": {"energy, eV": 0.0, "form": "The guest lies 1.37 Å from the nearest site, which is one of Si.", "guest's nearest atoms' distances, Å": {"Si": [1.65], "Ni": [1.82, 1.82, 1.82]}}, "B": {"energy, eV": null, "form": "The guest lies 1.13 Å from the nearest site, which is one of Si.", "guest's nearest atoms' distances, Å": {"Si": [1.65], "Ni": [1.96, 1.96, 1.97, 1.97]}}}, "hops": [{"from": "A", "to": "B", "top, eV": null, "note": "No saddle was shown to join these forms. The path is a learned potential's or a straight one, which DFT checked only by single points."}, {"from": "B", "to": "B", "in which": "the guest moves 1.21 Å", "top, eV": 0.92}, {"from": "B", "to": "A", "top, eV": null, "note": "No saddle was shown to join these forms. The path is a learned potential's or a straight one, which DFT checked only by single points."}]}, "run_times": ["a perfect crystal, relaxed in r²SCAN in VASP, 4 runs (1 to 4 atoms): 64 to 166 s each on 32 vCPUs (AMD EPYC, Intel Xeon).", "a perfect crystal, relaxed in PBEsol in VASP, 3 runs (1 to 4 atoms): 35 to 103 s each on 32 vCPUs (AMD EPYC, Intel Xeon).", "a perfect crystal, relaxed in RPBE in VASP, 3 runs (1 to 4 atoms): 33 to 78 s each on 32 vCPUs (AMD EPYC, Intel Xeon).", "a perfect crystal, relaxed in r²SCAN+rVV10 in VASP, 3 runs (1 to 4 atoms): 77 to 178 s each on 32 vCPUs (AMD EPYC, Intel Xeon).", "a reference gas, relaxed in r²SCAN in VASP, with its vibrations, 3 runs (2 to 3 atoms): 197 to 478 s each on 16 vCPUs (AMD EPYC).", "a reference gas, relaxed in PBEsol in VASP, with its vibrations, 3 runs (2 to 3 atoms): 195 to 297 s each on 16 vCPUs (AMD EPYC, Intel Xeon).", "a reference gas, relaxed in RPBE in VASP, with its vibrations, 3 runs (2 to 3 atoms): 90 to 297 s each on 16 vCPUs (AMD EPYC, Intel Xeon).", "a reference gas, relaxed in r²SCAN+rVV10 in VASP, with its vibrations, 3 runs (2 to 3 atoms): 550 to 1,077 s each on 16 vCPUs (AMD EPYC).", "single points in r²SCAN and r²SCAN+rVV10 in VASP, with Bader charges by critic2, and r²SCAN's levels on the fine mesh, 3 runs (108 to 109 atoms): 1,891 to 4,009 s each on 32 vCPUs (AMD EPYC).", "a PBEsol single point in VASP, on the coarse mesh, 3 runs (108 to 109 atoms): 556 to 1,120 s each on 16 vCPUs (AMD EPYC).", "a RPBE single point in VASP, on the coarse mesh, 3 runs (108 to 109 atoms): 456 to 1,388 s each on 16 vCPUs (AMD EPYC, Intel Xeon).", "a search for forms and paths with the learned potential PET-MAD-S 1.6, which only proposes structures (109 atoms): 3,737 s on 8 vCPUs (Intel Xeon).", "a search for forms and paths with the learned potential PET-OMAD-S 1.0, which only proposes structures (109 atoms): 767 s on 8 vCPUs (Intel Xeon).", "the choice of the next runs, with any further paths from the learned potential PET-MAD-S 1.6, 3 runs: 3 s each on 4 vCPUs (AMD EPYC).", "a r²SCAN single point in VASP, to screen a proposed structure, 8 runs (109 atoms): 506 to 1,032 s each on 16 vCPUs (AMD EPYC, Intel Xeon).", "a r²SCAN relaxation in VASP, with the guest's force constants (109 atoms): 1,695 s on 32 vCPUs (AMD EPYC).", "a r²SCAN search for a saddle in VASP, with the guest's force constants and a descent to its ends (109 atoms): 3,002 s on 32 vCPUs (AMD EPYC).", "PBEsol single points in VASP, with and without spin, 2 runs (109 atoms): 1,661 to 1,955 s each on 16 vCPUs (AMD EPYC)."]}